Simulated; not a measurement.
{"formula": "AuInSnS3", "space_group": "Cmcm", "property": "Seebeck coefficient against doping and temperature", "of": {"carriers": "electrons"}, "method": {"name": "Boltzmann equation at a constant relaxation time, on HSE06's bands with spin–orbit coupling, as our own script fitted them to its levels and r²SCAN's", "program": "The DFT code and BoltzTraP2 26.3.1", "known_error": "In our tests on 16 doped crystals with gaps under 1 eV in r²SCAN, it missed 66 measured coefficients by 20 μV/K in the median, and nine in ten by under 70. Our checks add no k-points between the lines that a note describes, so a value can occasionally be off by several times what they show, above all where many bands cross near an edge, as in a supercell."}, "notes": ["Each mass is that of one parabolic band with as many electrons and the same conductivity or Seebeck coefficient.", "The values without an axis are for grains of all orientations side by side.", "While one sign of carrier conducts, the coefficient depends on how the relaxation time changes with energy, and not on its length. The second set of values has scattering in proportion to the density of states, which in doped crystals missed measurements by more, nearly always falling short, and sometimes had the wrong sign.", "The highest power factor is sought among the dopings of 10¹⁷ to 10²¹ per cm³ that give the coefficient the carriers' own sign, and leave the Fermi level within 0.5 eV of the gap.", "Doping only moves the Fermi level in the static crystal's bands, which is crude at 10²¹ per cm³. Phonon drag and polarons are left out, and whether the crystal can be so doped or so heated isn't calculated."], "values": {"net_doping_per_cm3": [1e+18, 1e+19, 1e+20, 1e+21], "seebeck_coefficient_microvolt_per_K": {"300 K": [-538, -341, -157, -43], "600 K": [-627, -429, -236, -84], "900 K": [-677, -484, -289, -120]}, "seebeck_coefficient_with_scattering_by_density_of_states_microvolt_per_K": {"300 K": [-494, -298, -118, -5], "600 K": [-574, -376, -184, -30], "900 K": [-612, -424, -228, -59]}, "seebeck_coefficient_by_axis_microvolt_per_K": {"a": {"300 K": [-529, -332, -150, -47], "600 K": [-622, -424, -233, -92], "900 K": [-681, -485, -292, -129]}, "b": {"300 K": [-567, -369, -177, -43], "600 K": [-646, -447, -251, -81], "900 K": [-680, -491, -294, -111]}, "c": {"300 K": [-530, -333, -150, -37], "600 K": [-616, -418, -226, -79], "900 K": [-670, -475, -280, -119]}}, "conductivity_over_relaxation_time_1e18_per_ohm_m_s": {"300 K": [0.053, 0.53, 5.3, 42], "600 K": [0.05, 0.5, 4.9, 40], "900 K": [0.045, 0.45, 4.4, 37]}, "conductivity_over_relaxation_time_by_axis_1e18_per_ohm_m_s": {"a": {"300 K": [0.066, 0.66, 6.3, 48], "600 K": [0.059, 0.58, 5.7, 46], "900 K": [0.052, 0.52, 5.1, 44]}, "b": {"300 K": [0.038, 0.38, 4.3, 44], "600 K": [0.043, 0.43, 4.4, 40], "900 K": [0.042, 0.41, 4.1, 36]}, "c": {"300 K": [0.055, 0.55, 5.2, 35], "600 K": [0.048, 0.48, 4.6, 33], "900 K": [0.041, 0.41, 4.0, 31]}}, "undoped_seebeck_coefficient_microvolt_per_K": {"600 K": null, "900 K": null}, "undoped_seebeck_coefficient_with_scattering_by_density_of_states_microvolt_per_K": {"600 K": 469, "900 K": 330}, "undoped_seebeck_coefficient_by_axis_microvolt_per_K": {"a": {"600 K": null, "900 K": null}, "b": {"600 K": 455, "900 K": 276}, "c": {"600 K": null, "900 K": -178}}, "undoped_conductivity_over_relaxation_time_1e18_per_ohm_m_s": {"600 K": 4.4e-05, "900 K": 0.0045}, "undoped_conductivity_over_relaxation_time_by_axis_1e18_per_ohm_m_s": {"a": {"600 K": 3.7e-05, "900 K": 0.004}, "b": {"600 K": 6e-05, "900 K": 0.0062}, "c": {"600 K": 3.5e-05, "900 K": 0.0034}}, "undoped_carriers_of_each_sign_per_cm3": {"600 K": 420000000000000.0, "900 K": 4.8e+16}, "fermi_level_above_the_conduction_band_bottom_eV": {"300 K": [-0.1, -0.04, 0.04, 0.23], "600 K": [-0.25, -0.13, 0.0, 0.21], "900 K": [-0.43, -0.25, -0.06, 0.19]}, "conductivity_mass_in_electron_masses": {"300 K": [0.53, 0.53, 0.54, 0.66], "600 K": [0.57, 0.57, 0.58, 0.71], "900 K": [0.63, 0.63, 0.64, 0.77]}, "seebeck_mass_in_electron_masses": {"300 K": [1.4, 1.4, 1.4, 1.4], "600 K": [1.4, 1.4, 1.4, 1.5], "900 K": [1.4, 1.4, 1.4, 1.5]}, "highest_power_factor_over_relaxation_time_1e10_W_per_m_K2_s": {"300 K": 13, "600 K": 33, "900 K": 55}, "doping_at_that_power_factor_per_cm3": {"300 K": 1e+20, "600 K": 3e+20, "900 K": 6e+20}, "seebeck_coefficient_at_that_power_factor_microvolt_per_K": {"300 K": -141, "600 K": -147, "900 K": -152}, "gap_of_these_bands_eV": 1.26}, "structure": {"cell": {"a": 3.842, "b": 14.207, "c": 10.196}, "sites": [["Au", "4c", 0, 0.3435, 0.25], ["In", "4a", 0, 0, 0], ["Sn", "4c", 0, 0.6844, 0.25], ["S", "4c", 0, 0.0548, 0.25], ["S", "8f", 0, 0.3747, 0.0248]], "relaxed_in": "r²SCAN", "starting_structure": "a calculated one from the Open Quantum Materials Database"}, "ground_state": {"method": "r²SCAN", "program": "dft", "energy_above_hull_meV_per_atom": 23, "magnetic_order": "none"}, "notes_on_the_results": {"notes": ["The bands are r²SCAN's, corrected by a fit to HSE06's own levels at 39 k-points. Near the edges the fit misses a point that is left out of it by about 6 meV, on average.", "The bands have a gap of 1.26 eV, against a gap of 0.91 eV in r²SCAN with spin–orbit coupling.", "Within 0.3 eV of their bottom, the conduction bands have minima at a point near k = (0.33, 0.85, 0) (2 valleys), at Γ (one valley, 0.02 eV higher), at the zone-boundary point k = (0.5, 0.5, 0) (2 valleys, 0.18 eV higher) and at a point near k = (0, 0.52, 0) (2 valleys, 0.24 eV higher). Here k is in the reciprocal axes of the conventional cell. Valleys with a barrier of under 15 meV between them count as one. Where two bands cross, the interpolation can make the crossing look like a valley.", "The sums count the calculated bands' states within 1.2 eV of the band edges, with BoltzTraP2's limit on the Fermi function's argument (fd._FD_XMAX) set to 60. For the second set, our script finds the mean squared velocity at each energy in bins of 0.005 meV, on up to eight randomly shifted k-meshes.", "BoltzTraP2 interpolated the bands from 920 k-points that symmetry leaves distinct, and misses further points near the edges by about 3 meV. The crystal's lattice planes lie up to 10.2 Å apart, so each k-point near a band edge was put on a line of 12 across the zone, at right angles to those planes. As a check, the sums were repeated with lines of half as many, and with a Fourier series that is smoother from one line to the next, each time with other random shifts. That changes the given tables of Seebeck coefficients and conductivities by 4% or less, with a coefficient's size taken as at least 86 μV/K and at most 500. Any that it changes by over 5%, or doesn't give, is null, as is an axis's coefficient wherever its conductivity is. So is any mass or power factor that rests on one, or itself changes by over 10%, or whose best doping isn't settled.", "The undoped values hang on the gap, and the coefficient above all on the assumption that electrons and holes have the same relaxation time. At 600 and 900 K they hold only for a perfect crystal, since a real one's defects can outnumber so few carriers. At 300 K so few carriers cross the gap that they aren't given.", "The remaining notes are on the crystal's structure and ground state.", "At its size, the gap in r²SCAN is typically 20 to 40% too narrow, by our tests, and can be under half the real one."]}, "run_times": {"this_property": ["r²SCAN+SOC single point with band energies, 9 runs (12 atoms, 80 k-points): from 13 s (bands at 9 k-points) to 42 s (bands at 75 k-points) on 16 vCPUs (AMD EPYC), summing to 3.9 min.", "Gaussian-process model of a hybrid's correction to the bands, 3 runs: 1 to 2 s each on 4 vCPUs (Intel Xeon), summing to 5 s.", "HSE06+SOC single point with band energies, 2 runs (12 atoms, 20 k-points, light settings): 73 s (bands at 12 k-points) and 2.0 min (bands at 18 k-points) on 16 vCPUs (AMD EPYC).", "r²SCAN+SOC single point with band energies, 5 runs (12 atoms, 80 k-points): from 35 s (bands at 109 k-points) to 1.9 min (bands at 110 k-points) on 16 vCPUs (Intel Xeon), summing to 6.0 min.", "BoltzTraP2, band interpolation and Boltzmann transport, 3 runs (12 atoms, 8 bands): from 19 s to 26 s (both of those: 920 irreducible k-points) on 4 vCPUs (AMD EPYC), summing to 65 s.", "BoltzTraP2, band interpolation and search for valleys (12 atoms, 8 bands, 379 irreducible k-points): 8 s on 4 vCPUs (AMD EPYC).", "Together these used 3.6 vCPU-hours."]}}